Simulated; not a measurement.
{"formula": "HfB2", "space_group": "P6/mmm", "property": "the elastic constants, and the bulk, shear and Young's moduli", "method": {"name": "small strains, starting from the crystal as relaxed in optB88-vdW", "program": "VASP 6.6.1", "run_in": "optB88-vdW", "as_run": ["VASP strained the relaxed crystal, in optB88-vdW."], "in_general": "The cell is strained slightly along each independent direction, its atoms are relaxed, and the elastic constants are read from the stresses, in the ground state's own method and magnetic order. The moduli are Hill's means for a dense polycrystal at 0 K. They say how a perfect crystal gives at first, and nothing of when it yields or breaks. Our DFT code, VASP or ABINIT gives the forces and stresses, and our own scripts fit the constants to them. Outside our DFT code they also relax the atoms, and they correct VASP's stress for its cutoff."}, "notes": ["VASP strained the relaxed crystal, in optB88-vdW."], "structure": {"cell": {"a": 3.14, "c": 3.507}, "sites": [["Hf", "1a", 0, 0, 0], ["B", "2d", "1/3", "2/3", 0.5]], "relaxed_in": "optB88-vdW", "starting_structure": "a measured one from the Crystallography Open Database"}, "values": {"bulk_modulus_in_GPa": 252, "shear_modulus_in_GPa": 234, "Young's_modulus_in_GPa": 536}, "notes_on_the_results": {"notes": ["Elastic constants in GPa (atoms relaxed under strains of about 2%, x along a and y in the plane of a and b): C₁₁ = 585, C₁₂ = 72.8, C₁₃ = 130, C₃₃ = 441, C₄₄ = 252.", "A polycrystal, by Hill's mean: bulk modulus 252 GPa, shear modulus 234 GPa, Young's modulus 536 GPa, Poisson's ratio 0.15."]}, "run_times": {"this_calculation": ["The learned potential PET-OMat, finite-difference Hessian to precondition DFT's relaxation, 4 runs (3 atoms): 1 to 7 s each on 4 vCPUs, summing to 16 s.", "VASP, optB88-vdW relaxation in a fixed cell for the elastic constants, 4 runs (3 atoms, 11,109 k-points): from 53 s (1 step) to 1.9 min (2 steps) on 16 vCPUs, summing to 5.5 min.", "Together these used 89 vCPU-minutes."]}}